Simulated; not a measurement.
{"formula": "C12H15ClO3", "space_group": "P-1", "property": "band gap under pressure", "method": {"name": "r²SCAN+rVV10, from cells of slightly less and more volume with the shape and atoms relaxed, at 0 K", "program": "dft", "known_error": "In our tests of r²SCAN on nine mostly stiff crystals without moments, the gap's dE/d ln V was on average 1.0 eV from the measured one and its dE/dP 7 meV per GPa, though a soft crystal's error per GPa can be many times that."}, "notes": ["Its molecules, chains or layers are only weakly bound to one another, so the modulus, and any slope per GPa, is rough.", "The remaining notes are on the crystal's structure and ground state.", "In a crystal of molecules, the gap in r²SCAN+rVV10 was typically 35 to 45% narrower than by G₀W₀ in our tests."], "caution": "Some of these results are doubtful; see the notes after them.", "structure": {"cell": {"a": 5.164, "b": 9.552, "c": 11.281, "alpha": 99.05, "beta": 96.61, "gamma": 92.43}, "sites": [["C", "2i", 0.0106, 0.386, 0.1471], ["C", "2i", 0.0225, 0.7595, 0.8944], ["C", "2i", 0.0819, 0.1386, 0.6865], ["C", "2i", 0.1512, 0.1463, 0.1508], ["C", "2i", 0.2003, 0.6951, 0.5763], ["C", "2i", 0.2215, 0.4383, 0.2343], ["C", "2i", 0.2171, 0.2311, 0.7998], ["C", "2i", 0.3562, 0.1989, 0.2372], ["C", "2i", 0.3806, 0.5973, 0.6302], ["C", "2i", 0.3992, 0.3451, 0.2808], ["C", "2i", 0.4031, 0.7377, 0.0341], ["C", "2i", 0.4412, 0.1618, 0.863], ["H", "2i", 0.0111, 0.0351, 0.703], ["H", "2i", 0.0781, 0.8089, 0.3555], ["H", "2i", 0.0467, 0.6343, 0.5123], ["H", "2i", 0.1221, 0.5399, 0.8853], ["H", "2i", 0.0677, 0.255, 0.8603], ["H", "2i", 0.1226, 0.0343, 0.1138], ["H", "2i", 0.1113, 0.7621, 0.6464], ["H", "2i", 0.284, 0.3321, 0.7764], ["H", "2i", 0.3106, 0.7666, 0.5311], ["H", "2i", 0.3027, 0.6518, 0.0684], ["H", "2i", 0.3677, 0.069, 0.8981], ["H", "2i", 0.4165, 0.5911, 0.333], ["H", "2i", 0.4259, 0.8757, 0.2024], ["H", "2i", 0.489, 0.126, 0.2722], ["H", "2i", 0.475, 0.3081, 0.0336], ["O", "2i", 0.2148, 0.822, 0.9791], ["O", "2i", 0.2525, 0.5781, 0.2727], ["O", "2i", 0.3427, 0.4663, 0.5984], ["Cl", "2i", 0.3021, 0.1004, 0.5734]], "relaxed_in": "r²SCAN+rVV10", "starting_structure": "a measured one from the Crystallography Open Database"}, "values": {"gap_slope_with_pressure_meV_per_GPa": -45.8, "gap_slope_with_log_volume_eV": 0.58, "least_direct_gap_slope_with_log_volume_eV": 0.43, "hydrostatic_bulk_modulus_GPa": 12.7}, "ground_state": {"method": "r²SCAN+rVV10", "program": "dft", "energy_above_hull_meV_per_atom": 165, "band_gap_eV": 3.23, "magnetic_order": "none"}, "notes_on_the_results": {"notes": ["With 2% less and more volume (steps of 0.02 in ln V), and the shape and atoms relaxed, the pressure changes by +0.28 and −0.23 GPa, which is a bulk modulus of 12.7 GPa. Each 1% of volume changes a by 0.23%, b by 0.47% and c by 0.35%, and the angles too.", "The r²SCAN+rVV10 gap changes by −12 meV when squeezed and by +11 meV when stretched, so dE/d ln V is 0.58 eV and dE/dP is −45.8 meV per GPa.", "The least direct gap changes by −9 meV when squeezed and by +8 meV when stretched, so its dE/d ln V is 0.43 eV and its dE/dP is −33.8 meV per GPa.", "A slope of under 1 eV in the volume is within the method's error, so even its sign is unsure.", "The remaining notes are on the crystal's structure and ground state.", "Its volume ends 8% smaller than in the measured structure from which it began. The calculation leaves out thermal and zero-point expansion."]}, "run_times": {"this_property": ["r²SCAN+rVV10 relaxation in a fixed cell, 11 runs (62 atoms, 84 k-points): from 43 s (9 steps) to 3.3 min (12 steps) on 16 vCPUs, summing to 18 min.", "r²SCAN+rVV10 single point with band energies, 3 runs (62 atoms, bands at 52 k-points): from 9 s (20 k-points) to 23 s (16 k-points) on 16 vCPUs, summing to 53 s.", "Together these used 5.0 vCPU-hours."]}}